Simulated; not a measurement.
{"formula": "Y2ZnGa2", "space_group": "C2/m", "property": "magnetic ground state among collinear orders", "method": {"name": "r²SCAN", "program": "dft", "known_error": "On metals with no moment on V to Ni or in an f shell in our tests, it told rightly whether a magnet has a net moment or is an antiferromagnet in 4 of 7, gave moments to 7 of 18 that have no magnetic order, and made weak magnets' moments several times too large. Its competing phases and elements may have used any of our builds. Put on one zero, their energies agreed within 0.13 meV per atom in nine of ten, but about one magnetic run in fifty ended in another state."}, "notes": ["The moments are spins alone, and a site's is that within a sphere whose radius is about 0.4 of its atom's shortest bond.", "A label such as Y1 counts that element's sites, in the structure's order.", "The polarisation is averaged over about 0.1 eV."], "caution": "Some of these results are doubtful; see the notes after them.", "structure": {"cell": {"a": 10.671, "b": 4.348, "c": 10.444, "beta": 118.25}, "sites": [["Y", "4i", 0.0135, 0, 0.329], ["Y", "4i", 0.1845, 0, 0.0972], ["Zn", "4i", 0.2742, 0, 0.6526], ["Ga", "4i", 0.3611, 0, 0.4356], ["Ga", "4i", 0.4829, 0, 0.1165]], "relaxed_in": "r²SCAN", "starting_structure": "a calculated one from the Alexandria database"}, "values": {"magnetic_order": "ferromagnetic", "kind_of_order_is_decided_in_this_method": false, "net_moment_μB_per_formula_unit": 0.55, "magnetisation_T": 0.06, "site_moments_μB": {"Y1": 0.07, "Y2": 0.14}, "spin_polarisation_at_fermi_level_percent": 28, "list_of_orders": [{"order": "parallel spins", "energy_meV_per_magnetic_atom": 0}, {"order": "no moments", "energy_meV_per_magnetic_atom": 24}]}, "ground_state": {"method": "r²SCAN", "program": "dft", "energy_above_hull_meV_per_atom": 23}, "notes_on_the_results": {"notes": ["By their coarse meshes of k-points, the list's energies can be several meV off.", "The magnetic order is undecided, since a rougher run with opposed spins, which are slight within the atomic spheres, ended near or below parallel spins and wasn't followed up. The values are for the lowest of the other states. DFT often gives a metal weak moments that the real one lacks, so this one's may not be real.", "No state is clearly lower than this one, of those found from seven collinear starts. The list's distances and energies, per Y, are from rougher runs with fewer k-points, on the structure relaxed from parallel spins. With the two compared states relaxed and with the full k-points, the best other state lies 21 meV per Y higher. One rougher run, whose opposed spins are slight within the atomic spheres, ended 0.2 meV per Y above parallel spins, and isn't counted among the other states. So parallel spins may lead by less or not at all."]}}